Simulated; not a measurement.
{"formula": "Sr2CoScAsO3", "space_group": "P4/nmm", "property": "dilute substitutional solute", "of": {"solute": "La"}, "method": {"name": "r²SCAN supercell, relaxed in a fixed cell and corrected for its strain", "program": "dft", "known_error": "In pure non-magnetic metals, plain r²SCAN missed 22 measured heats of solution by 0.13 eV on average and up to 0.5, 32 changes of volume by 0.6 Å³ and up to 3.8, with transition metals' the worst, and 18 bindings with a vacancy by 0.07 eV and up to 0.2, and all three heats at saturation were 0.3 to 0.7 eV too high; no compound was checked; no magnet was checked in this functional."}, "notes": ["An element's sites are numbered in the order in which the structure lists them.", "The remaining notes are on the crystal's structure and ground state.", "Without a U, r²SCAN can turn an insulating oxide or halide with moments into a metal.", "r²SCAN can give a metal moments that are too large, or that the real one lacks, and can choose the wrong order."], "caution": "Some of these results are doubtful; see the notes after them.", "values": {"replaces": "Sr", "site": ["Sr", "2c", 0.25, 0.25, 0.1821], "heat_of_solution_from_its_element_eV": -3.54, "chemical_potential_of_the_replaced_atom_for_that_heat_from_its_element_eV": -2.55, "heat_of_solution_at_saturation_eV": 0.35, "change_of_volume_Å3_per_solute_atom": -1.5}, "structure": {"origin_choice": 2, "cell": {"a": 4.047, "c": 15.478}, "sites": [["Sr", "2c", 0.25, 0.25, 0.1821], ["Sr", "2c", 0.25, 0.25, 0.4124], ["Co", "2a", 0.75, 0.25, 0], ["Sc", "2c", 0.25, 0.25, 0.6957], ["As", "2c", 0.25, 0.25, 0.9258], ["O", "2c", 0.25, 0.25, 0.5679], ["O", "4f", 0.75, 0.25, 0.2827]], "relaxed_in": "r²SCAN", "starting_structure": "a calculated one from the Open Quantum Materials Database"}, "ground_state": {"method": "r²SCAN", "program": "dft", "energy_above_hull_meV_per_atom": 0, "magnetic_order": "ferromagnetic", "kind_of_order_is_decided_in_this_method": false}, "notes_on_the_results": {"notes": ["One atom of La took the place of one of Sr or Sc or Co or As or O in a ferromagnetic supercell of 80 atoms that repeats every 9.0 Å, and the atoms were relaxed in the fixed cell. Each of seven unlike sites was calculated.", "Its heat of solution on Sr1 is −3.54 eV, counted from double hcp La (space group P6_3/mmc), so dissolving it gives off heat. That is for the growth of the host that favours the solute most, with a chemical potential, counted from the element at 0 K, of −2.55 eV for Sr, in equilibrium with elemental Co, solid SrO from the Materials Project, solid SrSc₂O₄ from the Materials Project and solid CoAs₂ from the Materials Project. The heat would be −3.27 eV on Sr2, −1.96 eV on Sc, 0.69 eV on Co, 2.09 eV on As, 4.41 eV on O1 and 7.41 eV on O2, in the growth that favours each. So those differences needn't be site preferences. The La prefers the site of Sr1 to that of Sc by 1.58 eV where the host is grown poorest in Sr or Sc, the site of Sr1 to that of Sc by 1.71 eV where it is poorest in Co, the site of Sr1 to that of Sc by 1.94 eV where it is poorest in As, and the site of Sr1 to that of Sc by 1.98 eV where it is poorest in O. At saturation the heat on Sr1 is 0.35 eV, with chemical potentials, counted from the elements at 0 K, of −3.32 eV for La and −1.98 eV for Sr, in equilibrium with elemental Co, solid SrAs from the Materials Project and solid LaScO₃ from the Materials Project. The higher the heat at saturation, the less dissolves.", "With the La on Sr1, relaxing moves the nearest atoms: 4 O by 0.11 Å inwards. The La ends 0.04 Å off the site, and as nearest neighbours has 4 O at 2.47 Å. By the cell's stress and the host's bulk modulus, each atom of La would shrink the crystal by 1.5 Å³, or 10% of a mean atom's volume. The La has next to no moment. It changes the crystal's net moment by +0.42 μB.", "On Sr2 the La would change the volume by −1.4 Å³, and has 9 O at 2.31 to 2.88 Å. On Sc it would change the volume by +20.1 Å³, and has 5 O at 2.26 Å. On As it would change the volume by +16.5 Å³, ends 0.61 Å off the site, and has 3 Co at 2.40 to 2.63 Å. On O1 it would change the volume by +16.9 Å³, ends 2.38 Å off the site, and has 5 O at 2.37 to 2.45 Å.", "With the La on Co, a check fails. It changes the moments of atoms over 5.1 Å away by up to 0.8 μB, so the supercell has left the crystal's magnetic state. That bears only on a much dearer site's figure.", "No site between the atoms was calculated. Each cell was relaxed again after the La had been pushed 0.3 Å off its place, so that no symmetry could hold it. That lowered the cell's energy by 0.21 eV for the lone La on As, and the results above are for that form. A lower form may still have been missed. Zero-point motion and the entropy of vibrations are left out.", "The remaining notes are on the crystal's structure and ground state.", "The magnetic order is undecided, since the lowest states are too close to rank with confidence."]}, "run_times": {"this_property": ["Choice of a supercell: 2 s on 16 vCPUs (AMD EPYC).", "r²SCAN single point, 3 runs (16 atoms, 600 k-points, spin-polarised): 2.0 to 3.5 min each on 16 vCPUs (AMD EPYC), summing to 8.9 min.", "r²SCAN single point, 10 runs (80 atoms, 120 k-points, spin-polarised): 7.6 to 14 min each on 32 vCPUs, summing to 1.7 h.", "r²SCAN relaxation in a fixed cell, 23 runs (80 atoms, 18 k-points, spin-polarised): from 3.2 min (6 steps) to 22 min (24 steps) on 16 vCPUs (AMD EPYC), summing to 2.5 h.", "Together these used 96 vCPU-hours.", "Its runs, timed or not, include those on the perfect crystal, but not any shared ones behind its elements' energies and its competing phases."]}}